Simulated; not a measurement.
{"formula": "BaLa2WO7", "space_group": "P2_1/c", "property": "dielectric response", "method": {"name": "r²SCAN perturbation theory, at 0 K", "program": "dft", "known_error": "In our tests against measurements, in r²SCAN, electronic permittivities under 5, in transition metals' compounds, were typically 10% off (4 crystals), and static ones from 20 to 40 were 16% off (20, mostly measured at room temperature)."}, "notes": ["The indices and the reflectance, at normal incidence, hold well below the gap and above the vibrations, and the polarisability is by Clausius and Mossotti's relation. A single permittivity is a mean over directions, and the single index and the reflectance follow from the mean electronic permittivity. The principal indices are listed lowest first, and the birefringence is their spread.", "Tensors have x along a and y in the plane of a and b, and a Born tensor is that of the atom at its site's listed position, with a row for each direction of the field. An element's sites are numbered in the structure's order.", "The listed frequencies are harmonic, at Γ and transverse, with each degenerate set given once. Stability away from Γ wasn't calculated.", "The values leave out spin–orbit coupling.", "The remaining notes are on the crystal's structure and ground state.", "In a wide-gap oxide of Ti, V, Nb, Ta, Mo or W, the gap in r²SCAN is typically 0 to 15% below the measured edge of absorption, by our tests."], "caution": "Some of these results are doubtful; see the notes after them.", "values": {"static_permittivity": 28.4, "electronic_permittivity": 4.57, "ionic_permittivity": 23.8, "refractive_index": 2.14, "principal_refractive_indices": [2.118, 2.14, 2.158], "birefringence": 0.041, "reflectance_below_the_gap": 0.132, "electronic_polarisability_Å3_per_formula_unit": 21.0, "static_permittivity_tensor": [[27.6, 0, -2.7], [0, 31.5, 0], [-2.7, 0, 26.1]], "electronic_permittivity_tensor": [[4.56, 0, -0.09], [0, 4.58, 0], [-0.09, 0, 4.58]], "born_charges_e": [{"site": "Ba", "mean": 2.9, "tensor": [[2.94, 0.12, -0.27], [0.11, 2.98, 0.27], [0.04, 0.27, 2.78]]}, {"site": "La1", "mean": 4.57, "tensor": [[4.53, 0.06, 0.15], [0.1, 3.99, 0.07], [0.04, -0.28, 5.18]]}, {"site": "La2", "mean": 4.1, "tensor": [[3.64, -0.43, 0.04], [-0.3, 4.58, 0.1], [-0.37, 0.2, 4.09]]}, {"site": "W", "mean": 7.04, "tensor": [[7.17, 0.02, -0.33], [0.11, 7.15, 0.05], [-0.06, 0, 6.81]]}, {"site": "O1", "mean": -2.63, "tensor": [[-4.52, 0, 0.03], [-0.18, -1.69, 0], [-0.19, 0.01, -1.7]]}, {"site": "O2", "mean": -2.64, "tensor": [[-1.91, -0.03, 0.14], [-0.06, -2.69, 0.72], [0.25, 0.92, -3.33]]}, {"site": "O3", "mean": -2.55, "tensor": [[-1.83, -0.16, 0.24], [-0.23, -3.32, 0.92], [0.33, 0.94, -2.49]]}, {"site": "O4", "mean": -2.79, "tensor": [[-1.97, -0.16, 0.17], [-0.11, -3.42, 1.33], [0.06, 1.15, -2.98]]}, {"site": "O5", "mean": -2.62, "tensor": [[-1.94, 0.04, 0.07], [0.06, -2.62, -1.6], [-0.03, -1.3, -3.31]]}, {"site": "O6", "mean": -2.6, "tensor": [[-3.7, -0.22, -0.44], [-0.02, -1.94, 0.26], [-0.27, 0.23, -2.18]]}, {"site": "O7", "mean": -2.77, "tensor": [[-2.42, 0.17, 0.21], [0.14, -3.03, -0.12], [0.21, -0.08, -2.88]]}], "infrared_active_frequencies_cm-1": [59, 60, 78, 78, 84, 89, 96, 103, 103, 109, 114, 116, 124, 126, 137, 137, 147, 147, 157, 158, 172, 174, 180, 185, 204, 220, 241, 257, 259, 271, 278, 280, 293, 301, 306, 310, 318, 324, 339, 340, 347, 374, 386, 402, 412, 426, 430, 452, 461, 464, 506, 523, 529, 529, 541, 548, 562, 586, 589, 661, 662, 783, 791], "permittivity_that_each_adds": [1.16, 0.71, 0.44, 0.06, 1.37, 0.0, 0.01, 0.07, 0.57, 0.0, 0.15, 0.96, 0.99, 2.92, 1.94, 0.65, 0.1, 0.03, 0.1, 1.12, 0.52, 0.05, 1.02, 0.2, 0.04, 0.04, 0.23, 0.1, 0.02, 0.3, 1.42, 0.01, 0.64, 1.19, 0.52, 1.93, 0.11, 0.57, 0.08, 0.05, 0.09, 0.08, 0.01, 0.02, 0.01, 0.01, 0.05, 0.02, 0.0, 0.02, 0.05, 0.2, 0.07, 0.04, 0.26, 0.24, 0.03, 0.0, 0.17, 0.0, 0.04, 0.01, 0.0], "other_optical_frequencies_cm-1": [52, 65, 67, 70, 79, 88, 97, 100, 101, 106, 113, 116, 124, 125, 128, 128, 132, 133, 141, 143, 159, 162, 165, 180, 181, 195, 195, 205, 226, 238, 245, 246, 262, 264, 272, 282, 296, 314, 315, 330, 331, 352, 362, 369, 409, 416, 419, 427, 429, 437, 439, 478, 488, 495, 528, 529, 532, 537, 544, 550, 584, 601, 618, 685, 786, 788], "highest_polar_longitudinal_frequency_cm-1": 791}, "structure": {"cell": {"a": 8.906, "b": 5.84, "c": 12.882, "beta": 105.07}, "sites": [["Ba", "4e", 0.0177, 0.0173, 0.3654], ["La", "4e", 0.3042, 0.5127, 0.4162], ["La", "4e", 0.4332, 0.0176, 0.6319], ["W", "4e", 0.2182, 0.0264, 0.1616], ["O", "4e", 0.0045, 0.0262, 0.1572], ["O", "4e", 0.1932, 0.2383, 0.0418], ["O", "4e", 0.2051, 0.7306, 0.5692], ["O", "4e", 0.2423, 0.1891, 0.7479], ["O", "4e", 0.2649, 0.6458, 0.7927], ["O", "4e", 0.4425, 0.047, 0.1784], ["O", "4e", 0.4948, 0.2381, 0.4901]], "relaxed_in": "r²SCAN", "starting_structure": "a calculated one from the Materials Project"}, "ground_state": {"method": "r²SCAN", "program": "dft", "energy_above_hull_meV_per_atom": 0, "magnetic_order": "none"}, "notes_on_the_results": {"notes": ["The k-mesh may be coarse for the vibrations. It wasn't refined further, since a small error in their forces would change the static permittivity by under 4%.", "Of the 23.8 that the ions add to the mean permittivity, 2.92 comes from the vibration at 126 cm⁻¹ (kinetic energy 51% La, 25% O and 15% W), 1.94 from that at 137 cm⁻¹ (50% La, 30% O and 17% W) and 1.93 from that at 310 cm⁻¹ (71% O and 27% W). The lowest vibration that adds 0.1 or more is at 59 cm⁻¹ (46% Ba, 30% La, 12% O and 12% W), and adds 1.16. The polar vibrations' mean frequency, weighted by what each adds and taken over inverse squares, is 124 cm⁻¹.", "The lowest optical vibration's kinetic energy is 48% Ba, 26% W, 16% La and 10% O, and the highest one's 100% O.", "The structure's symmetry forbids piezoelectricity."]}, "run_times": {"this_property": ["r²SCAN DFPT Γ-point phonons, permittivity and Born charges with their ground state (44 atoms, 18 k-points, further k-points of its own for the field's response): 4.5 min on 16 vCPUs (Intel Xeon)."]}}